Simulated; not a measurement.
{"film": "amorphous As₂Se₃", "guest": "Pt", "method": "Plane-wave PAW DFT in our DFT code, at Γ, in fixed periodic cells with one added atom of the guest. Many starts were proposed by a learned potential, and r²SCAN found every structure here, with a cutoff of 330 eV, coarse grids and a held total spin. Energies are single points at those structures, with a free spin and the program's search for lower electronic states, in r²SCAN, r²SCAN+rVV10 and PBEsol at 570 eV, and in HSE06 and DD-PBE0 at 510 eV. (The cutoffs are smooth, and the program's warnings quote their upper ends, 10% higher.) Another method may prefer another site, spin or path than r²SCAN's. DD-PBE0 is PBE0 with 1/ε∞ of exact exchange, here 0.13. A full shell with a wide gap was tested for a magnetic state only in r²SCAN. There is no spin–orbit coupling, and no thermal or zero-point term. A cell's highest filled and lowest empty Kohn–Sham levels are given where they lie at the guest, shifted for its images, which can put them outside the gap.", "cells": "The film is modelled by 6 periodic cells, with no surface, which were chosen from 10 for a low energy and a wide gap. First a learned NEP potential quenched them from the melt at a median rate of about 0.5 K/ps under 0.3 GPa, and the learned PET-MAD-S 1.6 annealed those. r²SCAN, in an earlier build of our DFT code, then aged each by keeping whichever of over 100 local disturbances lowered it, and r²SCAN+rVV10 relaxed it to zero stress. This record uses 2 of them.", "check_against_measurements": "We found no measured energy of solution or charge level to check these against. The charges missed their comparison: cells with Cu, Ag or Au are stablest at −1 at mid-gap, while tracers of all three drift as about +1 in the real glass. In HSE06, +1 lies under 0.1 eV higher (4% of the gap or less). The guest's Bader charge is nearly the same at both, so the glass holds the two further electrons. Ten ions' bonds in silica, two silicate glasses and As₂Se₃ were a mean of 3.7% from those in X-ray absorption, and mostly too long, which missed our mark of 3%. The measured ions have compensating charges nearby, which these lack, and six are in a glass of another composition.", "known_errors": "Cells scatter by a median 0.14 eV, and in 10 trials another seed's first search moved the stablest energy by a mean of 0.15 eV (each about 6% of a typical one), and at worst by 0.65 eV. In cells four times as large, 9 energies at charge +1 moved by a mean of 0.02 eV (about 1%), 16 at +2 by 0.10 eV (2%), and 10 at higher charges by 0.25 eV (5%), and at worst by 0.53 eV. About a tenth of charged sites have a potential that is centred away from the guest, and can be further off. VASP's r²SCAN, at the same structures, differed from 21 energies of solution by a mean of 0.04 eV (1.5%). A search twice as hard found a site over 0.1 eV lower for 16 of 81 charges, and ended that much higher for 3. Real films have rarer and deeper sites, and other defects, than a few small cells do, and their density may differ.", "film_alone": {"atoms_in_a_cell": {"As": 42, "Se": 63}, "density_g_per_cm3": 4.47, "r²SCAN_permittivity_at_Γ_as_a_median_of_three_cells": {"static": 10.57, "optical": 7.47}, "gap_at_Γ_eV": {"r²SCAN": 1.52, "r²SCAN+rVV10": 1.5, "PBEsol": 1.23, "HSE06": 2.0, "DD-PBE0": 2.0}, "flaws_summed_over_these_cells": {"As with 4 bonds": 1, "Se with 3 bonds": 2, "Se with 1 bonds": 1}}, "definitions": "An energy of solution is that of moving one atom from its own crystal (fcc Pt, relaxed in each semilocal method on a dense mesh), or from the vacuum, to the lowest site found in a cell. Any electrons go to or from the middle of that method's gap. A real contact sets another Fermi level, and each eV higher adds the charge × 1 eV, so a negative energy needn't mean that the metal dissolves. A charge is the whole cell's, and needn't be the guest's oxidation state. Its images are corrected by Kumagai and Oba's scheme. Charges from −1 to +4 were tried. A learned potential relaxed over 100 starts in a cell, in its voids and its bonds, and at each charge r²SCAN relaxed the lowest few and some others. The guest replaces no atom, so a slow reaction with the film could end lower. A charge has values only if r²SCAN leaves no loose electron, hole or spin in the film in at least half of the cells, though the film's own bonds may take up or give a pair of electrons. A level under 0 or over the gap lies in a band. Two of the film's atoms count as bonded up to 0.33 Å over their covalent radii's sum, unless both are Si, Ge, B or P and they share two or more N, O or C neighbours. A bond is listed as broken or made only if their distance also changes by over 0.5 Å, and a metal's contacts with metals, Si or Ge aren't listed.", "stablest_charge_at_mid-gap": {"r²SCAN": "0", "r²SCAN+rVV10": "0", "PBEsol": "0", "HSE06": "0", "DD-PBE0": "0"}, "its_mean_energy_of_solution_eV": {"from_its_crystal": {"r²SCAN": -0.47, "r²SCAN+rVV10": -0.45, "PBEsol": -0.57}, "from_the_free_atom": {"r²SCAN": -6.14, "r²SCAN+rVV10": -6.56, "PBEsol": -6.99, "HSE06": -5.5, "DD-PBE0": -5.68}}, "references'_moments_μB": {"the_free_atom": 2.0}, "mean_charge_levels_over_the_valence_edge_eV": {"r²SCAN": {"+4/+2": -0.29, "+2/0": 0.26, "0/−1": 1.1}, "r²SCAN+rVV10": {"+4/+2": -0.29, "+2/0": 0.25, "0/−1": 1.09}, "PBEsol": {"+4/+2": -0.3, "+2/0": 0.22, "0/−1": 0.92}, "HSE06": {"+4/+2": 0.01, "+2/0": 0.57, "0/−1": 1.51}, "DD-PBE0": {"+4/+2": 0.01, "+2/0": 0.57, "0/−1": 1.41}}, "methods_agree_on": {"the_stablest_charge": true, "the_sign_from_its_crystal": true, "the_sign_from_the_free_atom": true}, "by_charge": {"−1": {"mean_from_its_crystal_eV": {"r²SCAN": -0.13, "r²SCAN+rVV10": -0.11, "PBEsol": -0.27}, "mean_from_the_free_atom_eV": {"r²SCAN": -5.8, "r²SCAN+rVV10": -6.22, "PBEsol": -6.68, "HSE06": -5.0, "DD-PBE0": -5.27}, "r²SCAN_lowest_sites": {"cell 1": {"from_its_crystal_eV": -0.11, "charge_correction_in_that_eV": 0.09, "film's_bonds_changed": {"broken": {"As–Se": 1, "Se–Se": 1}, "made": {"As–Se": 1}}, "neighbours_Å": "As 2.39, As 2.40, Se 2.44, Se 2.46", "guest's_Bader_charge_e": -0.17, "cell's_moment_μB": 1.0, "guest's_Hirshfeld_moment_μB": 0.11, "atoms_within_3.6_Å_of_the_guest_xyz": "As -0.96 -1.81 1.23; As 1.45 -1.46 -1.23; Se 0.83 2.09 -0.95; Se -1.19 1.51 1.54; Se 2.57 -2.30 0.73"}, "cell 2": {"from_its_crystal_eV": -0.16, "charge_correction_in_that_eV": 0.1, "film's_bonds_changed": {"broken": {"As–Se": 3}, "made": {"As–Se": 2}}, "neighbours_Å": "Se 2.44, As 2.45, Se 2.49, As 2.51, As 2.84", "guest's_Bader_charge_e": -0.2, "cell's_moment_μB": 1.0, "guest's_Hirshfeld_moment_μB": 0.05, "atoms_within_3.6_Å_of_the_guest_xyz": "Se -1.16 1.47 -1.55; As -0.44 1.49 1.89; Se 0.87 -1.72 1.57; As 1.16 -1.20 -1.87; As -2.46 -1.41 -0.13; As 3.13 -0.83 0.80; Se -2.79 1.46 1.51"}}}, "0": {"mean_from_its_crystal_eV": {"r²SCAN": -0.47, "r²SCAN+rVV10": -0.45, "PBEsol": -0.57}, "mean_from_the_free_atom_eV": {"r²SCAN": -6.14, "r²SCAN+rVV10": -6.56, "PBEsol": -6.99, "HSE06": -5.5, "DD-PBE0": -5.68}, "r²SCAN_lowest_sites": {"cell 1": {"from_its_crystal_eV": -0.32, "film's_bonds_changed": {"broken": {"As–Se": 1, "Se–Se": 1}, "made": {"As–Se": 1}}, "neighbours_Å": "As 2.40, As 2.41, Se 2.44, Se 2.44", "guest's_Bader_charge_e": -0.13, "cell's_moment_μB": 0, "atoms_within_3.6_Å_of_the_guest_xyz": "As 1.68 -1.38 -1.02; As -0.97 -1.75 1.34; Se -1.18 1.52 1.49; Se 0.73 2.08 -1.05"}, "cell 2": {"from_its_crystal_eV": -0.62, "film's_bonds_changed": {"broken": {"As–Se": 3}, "made": {"As–Se": 1}}, "neighbours_Å": "As 2.46, As 2.48, Se 2.49, Se 2.50, Se 2.60, Se 2.68", "guest's_Bader_charge_e": -0.1, "cell's_moment_μB": 0, "atoms_within_3.6_Å_of_the_guest_xyz": "As 2.45 -0.23 -0.01; As -0.76 1.45 1.87; Se 0.21 -2.13 1.27; Se 0.12 1.74 -1.79; Se -0.31 -1.71 -1.94; Se -2.43 1.12 0.15; As -3.20 -0.86 1.37"}}}, "+1": {"mean_from_its_crystal_eV": {"r²SCAN": 0.2, "r²SCAN+rVV10": 0.23, "PBEsol": 0.13}, "mean_from_the_free_atom_eV": {"r²SCAN": -5.46, "r²SCAN+rVV10": -5.88, "PBEsol": -6.29, "HSE06": -4.84, "DD-PBE0": -5.02}, "r²SCAN_lowest_sites": {"cell 1": {"charge_correction_in_that_eV": 0.11, "film's_bonds_changed": {"broken": {"As–Se": 2}}, "neighbours_Å": "As 2.39, Se 2.44, Se 2.46, Se 2.47", "guest's_Bader_charge_e": -0.06, "cell's_moment_μB": 1.0, "guest's_Hirshfeld_moment_μB": 0.07, "atoms_within_3.6_Å_of_the_guest_xyz": "As 1.99 -0.10 -1.32; Se -0.86 1.64 -1.59; Se -1.86 0.53 1.53; Se 0.81 -1.56 1.74; Se 1.23 2.62 2.11; As -1.03 0.16 -3.44"}, "cell 2": {"from_its_crystal_eV": -0.02, "charge_correction_in_that_eV": 0.12, "film's_bonds_changed": {"broken": {"As–Se": 2}}, "neighbours_Å": "As 2.41, Se 2.42, Se 2.46, Se 2.60, Se 2.66", "guest's_Bader_charge_e": -0.04, "cell's_moment_μB": 1.0, "guest's_Hirshfeld_moment_μB": 0.33, "lowest_empty_level": {"over_the_film's_valence_edge_eV": 0.47, "share_on_the_guest": 0.28}, "atoms_within_3.6_Å_of_the_guest_xyz": "As 2.36 -0.47 -0.08; Se -0.56 -0.91 2.17; Se 0.34 1.30 -2.06; Se -0.50 -1.99 -1.59; Se -2.43 1.05 0.31; As -1.58 1.34 2.61; Se 3.11 1.79 0.21"}}}, "+2": {"mean_from_its_crystal_eV": {"r²SCAN": 0.54, "r²SCAN+rVV10": 0.56, "PBEsol": 0.21}, "mean_from_the_free_atom_eV": {"r²SCAN": -5.13, "r²SCAN+rVV10": -5.55, "PBEsol": -6.21, "HSE06": -4.65, "DD-PBE0": -4.83}, "r²SCAN_lowest_sites": {"cell 1": {"charge_correction_in_that_eV": 0.42, "film's_bonds_changed": {"broken": {"As–As": 1, "As–Se": 1}}, "neighbours_Å": "As 2.45, Se 2.46, Se 2.49, As 2.51, Se 2.60", "guest's_Bader_charge_e": -0.13, "cell's_moment_μB": 0, "atoms_within_3.6_Å_of_the_guest_xyz": "As 1.91 -0.87 -1.27; Se -0.36 -1.53 1.90; Se 0.71 1.01 -2.16; As 1.07 1.96 1.13; Se -2.41 0.74 0.67; As -2.60 -1.57 0.90"}, "cell 2": {"from_its_crystal_eV": 0.25, "charge_correction_in_that_eV": 0.42, "film's_bonds_changed": {"broken": {"As–Se": 1}}, "neighbours_Å": "As 2.35, Se 2.45, Se 2.49, Se 2.50", "guest's_Bader_charge_e": -0.04, "cell's_moment_μB": 0, "atoms_within_3.6_Å_of_the_guest_xyz": "As -1.30 -1.73 0.92; Se 0.81 0.38 2.28; Se -1.03 -0.32 -2.25; Se 1.12 1.84 -1.26; As -1.21 2.08 -2.09; As 1.41 0.13 -3.03; Se 2.39 -2.13 -1.04"}}}, "+4": {"mean_from_its_crystal_eV": {"r²SCAN": 2.64, "r²SCAN+rVV10": 2.64, "PBEsol": 2.04}, "mean_from_the_free_atom_eV": {"r²SCAN": -3.03, "r²SCAN+rVV10": -3.47, "PBEsol": -4.37, "HSE06": -2.67, "DD-PBE0": -2.86}, "r²SCAN_lowest_sites": {"cell 1": {"from_its_crystal_eV": 2.95, "charge_correction_in_that_eV": 1.58, "film's_bonds_changed": {"broken": {"As–Se": 2}, "made": {"As–Se": 1, "Se–Se": 1}}, "neighbours_Å": "Se 2.42, Se 2.44, Se 2.44, Se 2.51, As 2.91", "guest's_Bader_charge_e": 0.03, "cell's_moment_μB": 0, "atoms_within_3.6_Å_of_the_guest_xyz": "Se -2.25 -0.89 -0.08; Se 0.27 -0.92 -2.24; Se 1.92 1.48 -0.24; Se -0.07 -0.23 2.50; As 1.59 -2.43 -0.17"}, "cell 2": {"from_its_crystal_eV": 2.32, "charge_correction_in_that_eV": 1.35, "film's_bonds_changed": {"broken": {"As–Se": 3}, "made": {"As–Se": 5}}, "neighbours_Å": "As 2.38, Se 2.45, Se 2.46, Se 2.46", "guest's_Bader_charge_e": -0.03, "cell's_moment_μB": 0, "atoms_within_3.6_Å_of_the_guest_xyz": "As -1.87 1.07 -1.01; Se 1.95 -1.43 0.35; Se -1.01 -2.16 -0.60; Se 0.91 2.01 1.10; Se -0.51 -0.30 3.16; As -1.17 1.89 2.42; As 0.18 -3.04 1.27; As 0.61 3.40 -0.94"}}}}, "charges_with_no_value": {"+3": "In r²SCAN a hole lies in the film, or in a new bond between its anions, in most or all of the cells."}, "doubts": ["Some of these results are doubtful; see the notes after them."], "notes_on_the_results": {"doubts": ["At charge −1 in cell 1, the guest binds to or undoes a flaw of the cell's own (As with 4 bonds), which may hold some of the charge, and may be rarer in a real film.", "At charge 0 in cell 1, the guest binds to or undoes a flaw of the cell's own (As with 4 bonds), which may hold some of the charge, and may be rarer in a real film.", "At charge 0 in cell 2, the guest binds to or undoes a flaw of the cell's own (Se with 1 bonds), which may hold some of the charge, and may be rarer in a real film.", "At charge +1 in cell 1, the guest binds to or undoes a flaw of the cell's own (As with 4 bonds), which may hold some of the charge, and may be rarer in a real film.", "At charge +1 in cell 2, the guest binds to or undoes a flaw of the cell's own (Se with 1 bonds, Se with 3 bonds), which may hold some of the charge, and may be rarer in a real film.", "At charge +2 in cell 1, the guest binds to or undoes a flaw of the cell's own (As with 4 bonds), which may hold some of the charge, and may be rarer in a real film.", "At charge +2 in cell 2, the guest binds to or undoes a flaw of the cell's own (Se with 1 bonds), which may hold some of the charge, and may be rarer in a real film.", "At charge +4 in cell 1, the guest binds to or undoes a flaw of the cell's own (As with 4 bonds), which may hold some of the charge, and may be rarer in a real film.", "At charge +4 in cell 2, the guest binds to or undoes a flaw of the cell's own (Se with 1 bonds), which may hold some of the charge, and may be rarer in a real film."]}, "run_times": ["the guest's starting places, by geometry alone, 2 runs: 16 s each on 4 vCPUs (AMD EPYC 9755).", "relaxations with a learned potential, and not DFT, 24 runs (106 atoms): 4 to 20 s each on one shared H100.", "relaxations at each charge, in r²SCAN at the searches' cutoff, in our DFT code, 2 runs (106 atoms): 255 to 269 s each on one H100.", "single points in r²SCAN, then r²SCAN+rVV10, then PBEsol, with the search for lower states, in our DFT code, 12 runs (105 to 106 atoms): 141 to 1,819 s each on 8 vCPUs (AMD EPYC, AMD EPYC 9755).", "single points in HSE06, then DD-PBE0, with the search for lower states, in our DFT code, 2 runs (105 atoms): 23 to 62 s each on one H200.", "single points in HSE06, then DD-PBE0, with the search for lower states, in our DFT code, 10 runs (106 atoms): 43 to 68 s each on one H100.", "relaxations of the film with the guest taken out, in r²SCAN at the searches' cutoff, in our DFT code, 2 runs (105 atoms): 816 to 891 s each on 4 vCPUs (AMD EPYC 9755).", "single points in r²SCAN, with the search for lower states, in our DFT code, 2 runs (105 atoms): 197 to 674 s each on 8 vCPUs (AMD EPYC 9755).", "relaxations at each charge, in r²SCAN at the searches' cutoff, in our DFT code (106 atoms): 1,618 s on 4 vCPUs (AMD EPYC 9755).", "the free atom in r²SCAN, in our DFT code (1 atoms): 597 s on 8 vCPUs (Intel Xeon).", "the free atom in r²SCAN+rVV10, in our DFT code (1 atoms): 1,055 s on 8 vCPUs (Intel Xeon).", "the free atom in PBEsol, in our DFT code (1 atoms): 42 s on 8 vCPUs (AMD EPYC).", "the free atom in HSE06, in our DFT code (1 atoms): 280 s on 8 vCPUs (Intel Xeon).", "the free atom in DD-PBE0, in our DFT code (1 atoms): 87 s on 8 vCPUs (AMD EPYC 9755).", "the guest's own crystal, relaxed in r²SCAN, in our DFT code (1 atoms): 18 s on 8 vCPUs (Intel Xeon).", "the guest's own crystal, relaxed in r²SCAN+rVV10, in our DFT code (1 atoms): 19 s on 8 vCPUs (Intel Xeon).", "the guest's own crystal, relaxed in PBEsol, in our DFT code (1 atoms): 13 s on 8 vCPUs (Intel Xeon)."]}